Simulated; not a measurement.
{"material": "Im-3m Ta(110) on P6₃/mmc Zr(0001)", "family": "joints between two conductors", "design": {"substrate": "Zr", "film": "Ta", "fit": 1}, "method": "One abrupt interface between two stoichiometric slabs in vacuum, at 0 K, with the film strained to the substrate. Indices are on the axes of each space group's standard setting. Each crystal was relaxed beforehand in r²SCAN+rVV10 in VASP. The learned potential PET-MAD ranked its faces and endings, and with D3 chose the arrangement, and but for magnetic metals and some other magnets set the film's thinning and inner displacements and each slab's far face, which DFT holds as they are. r²SCAN+rVV10 in our DFT code (PAW, 480 eV, dipole correction) relaxed up to 6 Å on each side of the interface, and the same atoms of each slab alone, for up to three pairs of endings. The values are those of the pair with the highest work of separation less the cost of its two cuts, which is the potential's less what the bare slabs gain in DFT.", "check_against_measurements": {"summary": "The works were compared with published values for 30 pairs. The 6 pairs of solid elements, whose values rest on estimated surface energies, were 0.27 J/m² off (root mean square), but the 24 of a metal on a carbide, nitride or boride, mostly measured as liquid drops and then raised by 28% (the median by which the solid metals' calculated surface energies exceed their liquids' measured surface tensions), were 1.3 J/m² too high on average, and their differences hardly beat predicting none (1.15 against 1.26 J/m²). The work functions of 41 faces, nearly all of elements, were 0.31 eV off, and 0.11 eV too low on average. Works between other compounds, and the distance, are unchecked. About a fifth of the library was added after this comparison: most of its magnets, ordered alloys and semimetals, every crystal of over 24 atoms, and those with Pr, Nd or a noble gas.", "properties": {"work of separation": {"bar": "missed, with an error in a change of 1.18 J/m², against a bar of 0.45 and 1.44 for predicting no change", "least_change_taken_as_resolved": "1.45 J/m²"}, "contact potential": {"bar": "missed, with an error in a change of 0.41 eV, against a bar of 0.30 and 0.82 for predicting no change", "least_change_taken_as_resolved": "0.45 eV"}}}, "warnings": ["Nothing tests how far the two crystals would react in time, or whether this interface could be grown. Other faces, endings or oxygen contents can give very different values."], "substrate": {"formula": "Zr", "space_group": "P6_3/mmc", "lattice_lengths_A": [3.236, 3.236, 5.14], "face": "(0001)", "cells_in_the_ending": 1, "outer_planes_before_relaxing": "Zr, Zr at 2.6 Å", "bare_work_function_eV": 4.39}, "film": {"formula": "Ta", "space_group": "Im-3m", "lattice_lengths_A": [3.294, 3.294, 3.294], "face": "(110)", "cells_in_the_ending": 1, "outer_planes_before_relaxing": "Ta, Ta at 2.3 Å", "note": "The lattice lengths are the unstrained crystal's, and the bare levels the strained film's.", "bare_work_function_eV": 4.96}, "fit": "6 cells of Ta(110) on 5 of Zr(0001), with [1-1-1] along [1-100], in 45.4 Å² and 55 atoms; the film is strained by +0.3% and −1.8% in the plane and +0.8% along its normal", "values": {"work_of_separation_J_per_m2": 4.17, "shortest_distance_across_A": 2.74, "contact_potential_eV": 0.56}, "standard_errors": {}, "definitions": {"work_of_separation_J_per_m2": "The energy to part the interface into two relaxed slabs, with the film still strained.", "shortest_distance_across_A": "The shortest distance between an atom of the substrate and one of the film.", "contact_potential_eV": "The film's work function less the substrate's, on the bare faces that join."}, "search": ["the learned potential PET-MAD, with D3's dispersion, relaxed 32 placings, and has a work of separation of 4.30 J/m² for this one", "Zr ends, before relaxing and in one cell of its face, in Zr, Zr at 2.6 Å"], "other_endings": [], "bonding": "shortest distance across 2.74 Å (Ta–Zr, the film's atom first); contacts within 1.17 times their covalent radii and 0.7 Å of both atoms' shortest: Ta–Zr 26.5 per nm² at 2.74–3.42 Å", "structure": {"cell_A": [[0.0, 5.605, 0.0], [-8.091, -2.803, 0.0], [0.0, 0.0, 35.84]], "symbols": "Zr Zr Zr Zr Zr Zr Zr Zr Zr Zr Zr Zr Zr Zr Zr Zr Zr Zr Zr Zr Zr Zr Zr Zr Zr Ta Ta Ta Ta Ta Ta Ta Ta Ta Ta Ta Ta Ta Ta Ta Ta Ta Ta Ta Ta Ta Ta Ta Ta Ta Ta Ta Ta Ta Ta", "substrate_atoms": 25, "positions_from_the_learned_potential_A": [[-4.87, 0.93, 6.94], [-6.47, 1.87, 9.37], [-4.85, 0.93, 11.98], [-6.49, 1.86, 14.52], [-5.0, 0.75, 17.06], [-1.63, 0.93, 6.94], [-3.24, 1.87, 9.37], [-1.62, 0.93, 11.98], [-3.24, 1.87, 14.57], [-1.52, 1.05, 17.08], [-3.25, 3.74, 6.94], [-4.85, -0.94, 9.37], [-3.24, 3.74, 11.98], [-4.83, -0.96, 14.5], [-3.21, 3.74, 17.12], [-6.48, -1.87, 6.94], [-8.09, -0.94, 9.37], [-6.47, -1.87, 11.98], [-8.06, -0.93, 14.55], [-6.34, -1.99, 17.11], [-0.01, 3.74, 6.94], [-1.62, 4.67, 9.37], [-0.0, 3.74, 11.98], [-1.63, 4.68, 14.54], [-0.08, 3.81, 17.12], [-4.5, 1.37, 28.9], [-3.15, 2.3, 26.67], [-4.5, 1.37, 24.29], [-3.17, 2.3, 21.97], [-4.43, 1.54, 19.65], [-4.5, -1.44, 28.9], [-3.15, -0.5, 26.67], [-4.5, -1.44, 24.29], [-3.15, -0.5, 21.97], [-4.55, -1.29, 19.62], [-1.81, 3.23, 28.9], [-0.46, 4.17, 26.67], [-1.81, 3.24, 24.29], [-0.45, 4.17, 21.94], [-1.79, 3.11, 19.62], [-7.2, -0.5, 28.9], [-5.85, 0.43, 26.67], [-7.2, -0.5, 24.29], [-5.85, 0.43, 21.92], [-7.22, -0.5, 19.55], [-1.81, 0.43, 28.9], [-0.46, 1.37, 26.67], [-1.81, 0.43, 24.29], [-0.46, 1.37, 21.93], [-1.84, 0.27, 19.69], [-7.2, 2.3, 28.9], [-5.85, 3.24, 26.67], [-7.2, 2.3, 24.29], [-5.86, 3.24, 21.93], [-7.19, 2.29, 19.61]], "relaxed_positions_A": [[-4.87, 0.93, 6.94], [-6.47, 1.87, 9.37], [-4.85, 0.93, 11.98], [-6.49, 1.86, 14.53], [-5.02, 0.79, 17.08], [-1.63, 0.93, 6.94], [-3.24, 1.87, 9.37], [-1.62, 0.93, 11.98], [-3.24, 1.86, 14.59], [-1.58, 0.96, 17.05], [-3.25, 3.74, 6.94], [-4.85, -0.94, 9.37], [-3.24, 3.74, 11.98], [-4.85, -0.95, 14.51], [-3.24, 3.71, 17.09], [-6.48, -1.87, 6.94], [-8.09, -0.94, 9.37], [-6.47, -1.87, 11.98], [-8.08, -0.94, 14.57], [-6.38, -1.96, 17.11], [-0.01, 3.74, 6.94], [-1.62, 4.67, 9.37], [0.0, 3.74, 11.98], [-1.62, 4.67, 14.52], [-0.08, 3.75, 17.11], [-4.49, 1.39, 28.92], [-3.14, 2.33, 26.7], [-4.49, 1.4, 24.32], [-3.14, 2.33, 21.98], [-4.42, 1.55, 19.68], [-4.49, -1.41, 28.92], [-3.14, -0.47, 26.7], [-4.49, -1.41, 24.32], [-3.14, -0.48, 22.0], [-4.52, -1.27, 19.64], [-1.8, 3.26, 28.92], [-0.45, 4.2, 26.7], [-1.79, 3.26, 24.32], [-0.43, 4.19, 21.97], [-1.78, 3.18, 19.64], [-7.19, -0.47, 28.92], [-5.84, 0.46, 26.7], [-7.19, -0.47, 24.32], [-5.82, 0.46, 21.97], [-7.2, -0.49, 19.57], [-1.8, 0.46, 28.92], [-0.45, 1.4, 26.7], [-1.79, 0.46, 24.32], [-0.46, 1.39, 21.98], [-1.81, 0.35, 19.72], [-7.19, 2.33, 28.92], [-5.84, 3.27, 26.7], [-7.19, 2.33, 24.32], [-5.86, 3.27, 21.97], [-7.18, 2.3, 19.64]], "largest_force_eV_per_A": 0.041}, "run_times": ["structure search with the learned potential PET-MAD and D3 (55 atoms): 106 s on 16 vCPUs (AMD EPYC).", "r²SCAN+rVV10 relaxation of a slab in our DFT code, 3 runs (25 to 55 atoms): 23 to 146 s each on 16 vCPUs (AMD EPYC, Intel Xeon).", "r²SCAN+rVV10 single point of a slab in our DFT code, 3 runs (25 to 55 atoms): 11 to 190 s each on 16 vCPUs (AMD EPYC, Intel Xeon)."]}